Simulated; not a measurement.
{"formula": "Mg5Au4Zn", "space_group": "P4/mmm", "property": "electric field gradients and quadrupole couplings", "method": {"name": "r²SCAN", "program": "dft", "known_error": "These runs use's own PAW data, which differ from the ground state's."}, "notes": ["The gradients are for atoms at rest. Vzz is the tensor's principal value of largest size. A coupling is the size of eQVzz/h, for the isotope's tabulated quadrupole moment Q (Stone, IAEA, INDC(NDS)-0833, 2021). A site's number counts its element's sites in the structure's order.", "Spin–orbit coupling is left out, which can move the gradients at and beside Au. In our tests it moved some heavy elements' by next to nothing, and Bi's in Bi₂Se₃ by over half."], "caution": "Some of these results are doubtful; see the notes after them.", "structure": {"cell": {"a": 3.298, "c": 16.052}, "sites": [["Mg", "1a", 0, 0, 0], ["Mg", "2g", 0, 0, 0.2004], ["Mg", "2g", 0, 0, 0.3983], ["Au", "2h", 0.5, 0.5, 0.1009], ["Au", "2h", 0.5, 0.5, 0.3025], ["Zn", "1d", 0.5, 0.5, 0.5]], "relaxed_in": "r²SCAN", "starting_structure": "a calculated one from the Alexandria database"}, "values": {"sites": {"Mg1": {"Vzz_1e21_V_per_m2": -0.08, "asymmetry": 0.0, "isotope": "25Mg", "quadrupole_coupling_size_MHz": 0.4, "highest_NQR_line_MHz": 0.12}, "Mg2": {"Vzz_1e21_V_per_m2": 0.01}, "Mg3": {"Vzz_1e21_V_per_m2": -0.06, "asymmetry": 0.0, "isotope": "25Mg", "quadrupole_coupling_size_MHz": 0.29, "highest_NQR_line_MHz": 0.087}, "Au1": {"Vzz_1e21_V_per_m2": -1.44, "asymmetry": 0.0, "Vzz_axis": "along c", "isotope": "197Au", "quadrupole_coupling_size_MHz": 19.0, "highest_NQR_line_MHz": 9.5}, "Au2": {"Vzz_1e21_V_per_m2": -2.45, "asymmetry": 0.0, "Vzz_axis": "along c", "isotope": "197Au", "quadrupole_coupling_size_MHz": 32.4, "highest_NQR_line_MHz": 16.2}, "Zn": {"Vzz_1e21_V_per_m2": 0.09, "asymmetry": 0.0, "isotope": "67Zn", "quadrupole_coupling_size_MHz": 0.256, "highest_NQR_line_MHz": 0.077}}}, "ground_state": {"method": "r²SCAN", "program": "dft", "energy_above_hull_meV_per_atom": 23, "magnetic_order": "none"}, "notes_on_the_results": {"notes": ["At Au1, a coarser mesh of k-points changes the gradient by 8%.", "By Löwdin's projections in the DFT code, Au1's d orbitals hold 9.83 electrons, and dxy + dx²−y² − (dxz + dyz)/2 − dz² is 0.00, with z along the axis of Vzz; Au2's d orbitals hold 9.83 electrons, and dxy + dx²−y² − (dxz + dyz)/2 − dz² is 0.00, with z along the axis of Vzz. These counts move charge from anions to cations, so they compare only between sites with like neighbours, and to about 0.03 electron. A positive imbalance makes Vzz more positive, but uneven p orbitals, which aren't counted, often outweigh it.", "The gradient at Au1 and Au2 is less sure than the known error says. Those of linear gold(I) were 11 to 38% too small, and those of square-planar gold(III) up to 1.9 mm/s off, most of all where the measured one is near zero.", "At Mg1, Mg2, Mg3 and Zn, a coarser mesh of k-points may change the gradient by up to a quarter, or by 0.04 × 10²¹ V/m² where it is small.", "At Mg2 the asymmetry comes out as 0.00, and 25Mg's coupling and highest NQR line as 0.025 and 0.007 MHz. Only Vzz is given as a value, and it shows only that the gradient is near zero, since in a metal so small a one may be mostly the k-mesh's noise."]}, "run_times": {"this_property": ["r²SCAN single point with electric field gradients (10 atoms, 2,352 k-points): 75 s on 4 vCPUs (Intel Xeon).", "r²SCAN single point with electric field gradients on a coarser k-mesh as a check (10 atoms, 1,176 k-points): 52 s on 4 vCPUs (Intel Xeon).", "r²SCAN single point (10 atoms, 484 k-points): 24 s on 4 vCPUs (AMD EPYC).", "Together these used 10 vCPU-minutes."]}}